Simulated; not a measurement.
{"formula": "Ba2In2O5", "space_group": "C2/c", "property": "dielectric response", "method": {"name": "r²SCAN perturbation theory, at 0 K", "program": "dft", "known_error": "In our tests against measurements, in r²SCAN, electronic permittivities of main-group and closed-shell compounds were typically 4% too high (65 crystals)."}, "notes": ["In our tests on crystals that have gaps under 1.5 eV and no Pb or Bi, the electronic permittivity was up to 40% off.", "The indices and the reflectance, at normal incidence, hold well below the gap and above the vibrations, and the polarisability is by Clausius and Mossotti's relation. A single permittivity is a mean over directions, and the single index and the reflectance follow from the mean electronic permittivity. The principal indices are listed lowest first, and the birefringence is their spread.", "Tensors have x along a and y in the plane of a and b, and a Born tensor is that of the atom at its site's listed position, with a row for each direction of the field. An element's sites are numbered in the structure's order.", "The listed frequencies are harmonic, at Γ and transverse, with each degenerate set given once, and a negative one is imaginary. Stability away from Γ wasn't calculated.", "The remaining notes are on the crystal's structure and ground state.", "The gap of an oxide of Zn, Cd, In or tetravalent Sn in r²SCAN is often half the real one."], "caution": "Some of these results are doubtful; see the notes after them.", "structure": {"cell": {"a": 10.415, "b": 5.986, "c": 10.404, "beta": 113.13}, "sites": [["Ba", "4c", 0.25, 0.25, 0], ["Ba", "4e", 0, 0.2306, 0.25], ["In", "8f", 0.1385, 0.2297, 0.6383], ["O", "4a", 0, 0, 0], ["O", "4d", 0.25, 0.25, 0.5], ["O", "4e", 0, 0.7479, 0.25], ["O", "8f", 0.2011, 0.445, 0.2052]], "relaxed_in": "r²SCAN", "starting_structure": "a calculated one from the Materials Project"}, "values": {"static_permittivity": null, "electronic_permittivity": 4.34, "ionic_permittivity": null, "refractive_index": 2.08, "principal_refractive_indices": [2.049, 2.063, 2.14], "birefringence": 0.092, "reflectance_below_the_gap": 0.124, "electronic_polarisability_Å3_per_formula_unit": 18.8, "static_permittivity_tensor": null, "electronic_permittivity_tensor": [[4.45, 0, -0.16], [0, 4.2, 0], [-0.16, 0, 4.39]], "born_charges_e": [{"site": "Ba1", "mean": 2.69, "tensor": [[2.39, 0.17, -0.04], [0.12, 2.68, 0.54], [-0.07, 0.35, 3.01]]}, {"site": "Ba2", "mean": 2.62, "tensor": [[2.86, 0, 0.12], [0, 2.62, 0], [0.12, 0, 2.39]]}, {"site": "In", "mean": 3.18, "tensor": [[3.45, 0.34, -0.35], [0.25, 2.97, 0.17], [-0.35, 0.51, 3.13]]}, {"site": "O1", "mean": -2.27, "tensor": [[-2.18, 0.45, -0.27], [0.29, -2.15, 0.33], [-0.3, 0.66, -2.48]]}, {"site": "O2", "mean": -2.35, "tensor": [[-2.65, -0.15, 0.46], [-0.3, -1.93, 0.22], [0.51, 0.01, -2.49]]}, {"site": "O3", "mean": -2.37, "tensor": [[-2.87, 0, 0.41], [0, -1.94, 0], [0.36, 0, -2.29]]}, {"site": "O4", "mean": -2.35, "tensor": [[-2.23, 0.13, 0.01], [0.25, -2.61, 0.37], [0.04, 0.26, -2.2]]}], "infrared_active_frequencies_cm-1": [-11, 15, 63, 63, 75, 87, 97, 102, 117, 117, 137, 144, 148, 162, 165, 172, 201, 210, 211, 215, 238, 275, 304, 313, 320, 342, 346, 453, 494, 555, 590, 641, 655], "permittivity_that_each_adds": null, "other_optical_frequencies_cm-1": [82, 84, 94, 121, 147, 174, 192, 202, 212, 212, 238, 296, 302, 326, 393, 455, 558, 655], "highest_polar_longitudinal_frequency_cm-1": 666}, "ground_state": {"method": "r²SCAN", "program": "dft", "energy_above_hull_meV_per_atom": 34, "magnetic_order": "none"}, "notes_on_the_results": {"notes": ["The least direct gap is only 1.32 eV in r²SCAN, whose gaps are usually too narrow, so the electronic permittivity and the figures that grow with it may be too large. In our tests r²SCAN's ε∞ was 7% above measurement in GaAs, but 29% in Cu₂O, whose band edge has d states.", "The static permittivity is too unsure to count as a result. A polar vibration, at 11i cm⁻¹, is too near zero to tell whether the crystal would distort, since for such a vibration a real frequency under 26 cm⁻¹ can't be told from an imaginary one. From the electrons and the real vibrations alone, the static permittivity would be 28.8 along b, and from 17.2 to 21.2 in the plane of a and c, with a mean of 22.4. That leaves out a polar vibration that came out imaginary or at zero, so a real crystal's value may be far higher for a field along that vibration's dipole.", "The lowest optical vibration's kinetic energy is 58% O and 36% Ba, and the highest one's 100% O.", "By site, the lowest vibration's kinetic energy is 37% O1, 34% Ba1 and 10% O3.", "The structure's symmetry forbids piezoelectricity.", "The remaining notes are on the crystal's structure and ground state.", "Another structure of this formula, one from the Materials Project in space group Ima2, lies 33 meV per atom below the crystal."]}, "run_times": {"this_property": ["r²SCAN DFPT Γ-point phonons, permittivity and Born charges with their ground state (18 atoms, 81 k-points, further k-points of its own for the field's response): 2.2 min on 16 vCPUs (AMD EPYC)."]}}